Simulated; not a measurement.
{"formula": "Rb2Cd2Te2Se", "space_group": "C2/m", "property": "refractive index and optical absorption", "method": {"name": "r²SCAN+rVV10 by independent particles, moved to HSE06's gap, without excitons, local fields, phonons or spin–orbit coupling", "program": "dft", "known_error": "In our tests on 54 crystals with direct gaps over 1.2 eV, it missed the refractive index measured below the gap by 3% on average, while Abbe numbers were about a quarter too high, and absorption near the edge was often only half the measured."}, "notes": ["If p, d or f levels of Te form a band edge, spin–orbit coupling mixes them, which can shrink the spread between polarisations.", "The onsets share the error of HSE06's gap. In our tests on 150 semiconductors to which it gave 1 to 4 eV, HSE06 missed the measured gap by 0.3 eV on average, and was up to about 1 eV too narrow in ionic ones.", "The remaining notes are on the crystal's structure and ground state.", "The gap in r²SCAN+rVV10 is typically 20 to 30% too narrow, by our tests.", "With spin–orbit coupling a gap in r²SCAN+rVV10 is usually too narrow, so it needn't be nearer the real one than the gap without."], "caution": "Some of these results are doubtful; see the notes after them.", "values": {"refractive_index_at_long_wavelengths": 2.35, "electronic_permittivity": 5.51, "refractive_index_at_589_nm": 2.62, "refractive_index_at_589_nm_by_polarisation": {"at 14° from c": 2.49, "at 18° from a": 2.65, "along b": 2.7}, "birefringence_at_long_wavelengths": 0.097, "birefringence_at_589_nm": 0.208, "abbe_number": null, "onset_of_direct_absorption_at_1_per_μm_eV": 2.36, "onset_above_band_gap_eV": 0.13, "onset_of_direct_absorption_at_10_per_μm_eV": 2.95, "direct_absorption_at_589_nm_per_μm": 0, "efficiency_of_an_ideal_solar_cell_0.5_μm_thick_by_direct_absorption_percent": 15.5}, "structure": {"cell": {"a": 14.83, "b": 4.605, "c": 8.654, "beta": 122.02}, "sites": [["Rb", "4i", 0.4423, 0, 0.6802], ["Cd", "4i", 0.1941, 0, 0.0775], ["Te", "4i", 0.1834, 0, 0.7276], ["Se", "2a", 0, 0, 0]], "relaxed_in": "r²SCAN+rVV10", "starting_structure": "a calculated one from the Alexandria database"}, "ground_state": {"method": "r²SCAN+rVV10", "program": "dft", "energy_above_hull_meV_per_atom": 20, "magnetic_order": "none"}, "notes_on_the_results": {"notes": ["Every transition is moved up by 0.42 eV, which makes the least direct gap 2.22 eV, as in HSE06. That is also its band gap.", "The transition across r²SCAN+rVV10's least direct gap, at Γ, is allowed: its Kane energy 2|p|²/m is 2.07 eV, as a mean over polarisations.", "Some polarisation reaches 1 per μm at 2.25 eV, and at 2.48 eV all of them do, a spread of 0.23 eV. The first polarisation lies along b and the last nearly perpendicular to the ab plane, 90° apart.", "Up to 9 eV, the mean ε₂, smoothed by 0.1 eV, has peaks of 5.9 at 4.0 eV and 8.8 at 5.4 eV.", "The mean index rises by 0.3301 from 656 to 486 nm, for an Abbe number of 4.9, which doesn't count, since the crystal absorbs at or near those wavelengths.", "Sunlight (AM1.5G) offers 10.2 mA/cm² above the band gap of 2.22 eV, of which a film 500 nm thick on a mirror, with no reflection at its front, absorbs 8.7. With only the radiative loss of a perfect absorber with that gap, a film's efficiency would be 15.5%.", "Spin–orbit coupling, which is left out, narrows the least direct gap by 0.18 eV, and may move the onsets by as much. The absorption at 589 nm could then be much stronger."]}, "run_times": {"this_property": ["HSE06 single point with band energies (7 atoms, 45 k-points, bands at 8 k-points): 35 s on 16 vCPUs (Intel Xeon).", "r²SCAN+rVV10 single point with independent-particle optics (7 atoms, 72 k-points, 36-point k-mesh for the optics, 96 bands, k·p interpolation between the k-points): 72 s on 4 vCPUs (Intel Xeon).", "r²SCAN+rVV10 single point with independent-particle optics (7 atoms, 72 k-points, 1 k-point for the optics, 15 empty bands): 42 s on 4 vCPUs (Intel Xeon).", "Together these used 17 vCPU-minutes."]}}